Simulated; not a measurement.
{"formula": "SrIr4Ga6", "space_group": "P-6m2", "property": "plasma frequency and Fermi velocity", "method": {"name": "r²SCAN", "program": "The DFT code and BoltzTraP2 26.3.1", "known_error": "In our tests on 28 metals, its plasma frequencies missed the measured ones by 13% in the median and were mostly too high, most of all in the magnets Fe and FeSn, at 1.7 and 2.6 times the measured."}, "notes": ["BoltzTraP2 interpolated the bands from 108 irreducible k-points. The sums over the Fermi surface are at 300 K, without spin–orbit coupling. The plasma frequency is Drude's, unscreened. All electrons are taken to have one mean free path λ, which isn't calculated. Correlations that make electrons heavier are left out."], "structure": {"cell": {"a": 7.414, "c": 3.89}, "sites": [["Sr", "1a", 0, 0, 0], ["Ir", "1c", "1/3", "2/3", 0], ["Ir", "3k", 0.7944, 0.2056, 0.5], ["Ga", "3j", 0.5321, 0.4679, 0], ["Ga", "3k", 0.1939, 0.8061, 0.5]], "relaxed_in": "r²SCAN", "starting_structure": "a calculated one from the Alexandria database"}, "values": {"plasma_frequency_eV": 3.93, "rms_fermi_velocity_1e5_m_per_s": 5.81, "resistivity_times_mean_free_path_1e-16_ohm_m2": 20.0, "lowest_plasma_frequency_eV": 2.84, "highest_plasma_frequency_eV": 5.5, "resistivity_times_mean_free_path_along_best_axis_1e-16_ohm_m2": 11.2, "resistivity_times_mean_free_path_along_worst_axis_1e-16_ohm_m2": 33.0}, "ground_state": {"method": "r²SCAN", "program": "dft", "energy_above_hull_meV_per_atom": 67, "magnetic_order": "none"}, "notes_on_the_results": {"notes": ["The plasma frequency is 2.84 eV in the ab plane and 5.50 along c, with a root mean square of 3.93. On their own k-mesh, these sums have 0.30 states per eV and atom at the Fermi level.", "The resistivity times λ is 33.0 × 10⁻¹⁶ Ω m² in the ab plane and 11.2 along c, with a harmonic mean of 20.0."]}, "run_times": {"this_property": ["r²SCAN single point with band energies (11 atoms, 270 k-points, bands at 56 k-points): 51 s on 4 vCPUs (Intel Xeon).", "r²SCAN single point with band energies, 2 runs (11 atoms, 270 k-points): 17 s (bands at 108 k-points) and 42 s (bands at 320 k-points) on 16 vCPUs (Intel Xeon).", "BoltzTraP2, band interpolation and Boltzmann transport, 2 runs (11 atoms, 7 bands): 5 s (56 irreducible k-points) and 6 s (108 irreducible k-points) on 4 vCPUs (AMD EPYC).", "Together these used 20 vCPU-minutes."]}}